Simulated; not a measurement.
{"material": "amorphous Sb₁₄Sn₁₀Te₇₆", "nominal_atomic_percent": {"Sb": 14.0, "Sn": 10.0, "Te": 76.0}, "how_its_cells_were_made": "A learned potential (a NEP) cooled 6 melts of about 100 atoms (starting temperature 1200 K) at 0.7 to 2.1 K/ps, under 0.3 GPa, and another, PET-MAD, annealed them. VASP, in r²SCAN+rVV10 without spin, then relaxed each glass's atoms and volume at 0 K. The melts were cooled under a load, which was chosen to bring six trial glasses near their measured densities. So fast a quench leaves more disorder than a real glass has, and the composition may really crystallise or unmix.", "cell": "Number 4 of 6. One cell's values scatter about the glass's.", "atoms_in_the_cell": {"Sb": 14, "Sn": 10, "Te": 76}, "structure": {"method": "A learned potential's quench, last relaxed in r²SCAN+rVV10 by our DFT code.", "cubic_cell_side_angstrom": 15.299, "positions_angstrom": {"Sb": [[8.92, 11.98, 1.02], [6.56, 1.47, 8.1], [12.27, 10.73, 10.11], [14.66, 12.12, 1.34], [1.56, 0.33, 13.25], [2.51, 15.26, 8.51], [13.14, 14.65, 11.03], [1.41, 7.01, 8.16], [13.17, 13.3, 7.0], [0.91, 5.48, 2.39], [7.49, 7.27, 2.63], [12.89, 2.81, 6.45], [8.96, 0.96, 0.16], [9.4, 13.52, 9.3]], "Sn": [[10.59, 1.85, 3.54], [5.11, 13.51, 6.26], [2.46, 4.32, 14.2], [4.09, 5.74, 5.16], [5.39, 1.43, 2.53], [4.6, 11.89, 13.67], [2.53, 8.24, 14.75], [11.38, 7.32, 8.05], [14.76, 3.47, 11.8], [0.51, 11.62, 12.36]], "Te": [[12.65, 5.31, 11.83], [4.17, 2.05, 13.12], [3.53, 2.93, 10.55], [8.82, 9.24, 6.2], [13.78, 2.11, 3.72], [10.8, 12.65, 11.71], [2.62, 12.59, 7.51], [14.35, 13.93, 13.58], [15.21, 8.43, 4.18], [2.52, 14.7, 0.44], [10.3, 2.66, 10.82], [11.74, 0.44, 0.71], [10.81, 11.4, 7.51], [4.98, 8.68, 7.99], [12.91, 5.52, 5.7], [4.73, 6.32, 14.23], [10.91, 10.29, 15.09], [5.15, 15.21, 9.97], [7.76, 14.71, 6.59], [12.76, 4.97, 9.01], [14.95, 1.45, 9.95], [4.61, 11.59, 9.69], [15.26, 2.57, 14.38], [6.74, 10.2, 0.3], [9.97, 2.72, 6.38], [1.75, 9.42, 10.3], [0.06, 0.13, 6.43], [6.84, 11.69, 11.65], [8.1, 0.16, 2.72], [11.18, 14.54, 4.87], [10.75, 5.92, 0.84], [10.51, 8.32, 10.77], [11.73, 1.38, 12.76], [6.0, 10.72, 3.49], [7.89, 5.55, 9.0], [1.88, 3.8, 4.84], [1.76, 5.09, 11.23], [4.75, 13.16, 3.5], [10.6, 7.58, 3.03], [1.15, 14.68, 3.97], [14.72, 12.59, 9.42], [12.84, 9.94, 1.79], [13.42, 9.61, 12.73], [8.07, 4.32, 2.8], [10.03, 5.38, 5.16], [7.92, 8.25, 9.51], [13.18, 9.81, 5.59], [6.57, 11.15, 7.6], [13.91, 8.8, 8.09], [8.31, 6.74, 14.81], [11.77, 13.51, 2.32], [2.2, 8.56, 5.85], [6.36, 3.43, 0.61], [13.55, 4.38, 2.2], [6.21, 3.42, 4.74], [8.34, 13.83, 14.15], [8.72, 11.15, 4.04], [3.38, 8.61, 2.26], [8.25, 0.73, 10.68], [9.07, 4.6, 12.87], [2.45, 3.26, 1.65], [1.64, 11.02, 15.1], [14.87, 7.79, 11.2], [0.32, 6.42, 14.87], [2.92, 13.33, 11.63], [0.68, 11.96, 3.83], [6.77, 4.59, 11.34], [11.48, 15.26, 8.35], [4.09, 1.02, 6.31], [4.76, 6.23, 2.12], [5.31, 14.39, 15.04], [6.71, 7.51, 5.42], [7.85, 9.35, 13.16], [4.02, 5.83, 8.17], [3.75, 8.2, 12.09], [0.32, 4.48, 7.06]]}}, "density": {"method": "The volume that VASP's r²SCAN+rVV10 gave after the learned potential's quench.", "known_error": "It was about 4% under the measured density in 32 chalcogenide glasses and films.", "g_per_cm3": 5.84}, "thermal_conductivity": {"method": "Calculated by the harmonic theory of Allen and Feldman, in r²SCAN+rVV10 without spin, by our plane-wave PAW DFT code. That relaxed the cell's atoms again at its volume, to 0.003 eV/Å, and found its force constants by perturbation theory, at 300 eV and Γ. They were interpolated to 4×4×4 wavevectors. The long-ranged forces of the Born charges are left out in this cell, where the filled and empty levels at that k-point, which may be a defect's, lie within 0.5 eV, and the levels there are smeared by 0.05 eV. A mode's diffusivity sums its couplings to the others by the heat flux, and we gave that sum's delta function a Gaussian's standard deviation of 0.26 meV, which is four spacings of the lower half of the modes. The modes have Bose–Einstein statistics, and the structure is frozen at every temperature. Anharmonicity, the long free paths of sound waves, any electrons' heat and a film's interfaces are left out.", "known_error": "It usually reads low, and it failed its check on changes. For about 35 chalcogenide glasses and films at room temperature, it gave a median of about 0.75 of the measured value, and 0.6 to 1.15 for eight in ten. Most bulk selenides read about 0.7, as did Ge₂Sb₂Te₅, the best-measured film, while one laboratory's films and two Te-rich glasses mostly read high. It followed the changes among bulk Ge–Ga–Se glasses, but among like tellurides it did worse than assuming none. Other temperatures are unchecked, and many such glasses soften or crystallise below 600 K.", "cautions": ["Some of these results are doubtful; see the notes after them."], "at_300_k_w_per_m_k": 0.153, "along_x_y_and_z_at_300_k_w_per_m_k": [0.161, 0.145, 0.154], "by_temperature_w_per_m_k": {"100 K": 0.145, "150 K": 0.15, "200 K": 0.152, "250 K": 0.153, "300 K": 0.153, "400 K": 0.154, "500 K": 0.154, "600 K": 0.154}, "notes_on_the_results": {"cautions": ["In this cell, some interpolated modes away from Γ are imaginary, and are left out."]}}, "notes_on_the_results": {"remarks": ["3 of the 6 melts showed Bragg peaks at first, and ended amorphous only when cooled again, faster."]}, "run_times": ["r²SCAN+rVV10 relaxation, perturbation theory and Allen–Feldman sums in our DFT code (100 atoms): 2,883 s on 16 vCPUs (AMD EPYC)."]}